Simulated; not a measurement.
{"formula": "BaSnF6", "space_group": "Fm-3m", "property": "large polarons", "method": {"name": "r²SCAN, by Fröhlich's model and Feynman's solution of it, from the band masses, the Born charges and the vibrations at Γ", "program": "dft", "known_error": "In our tests on six simple semiconductors and halides, the electrons' coupling lay within 20% of the value that follows from measurements in five (listed by Devreese, arXiv:cond-mat/0004497) and was half of it in CuCl (whose measured phonon we took from memory), and holes, edges of d or f bands and compounds of Pb, Bi or Po weren't tested."}, "notes": ["Spin–orbit coupling is left out. Where an edge is made of the levels of Sn, other than s levels, it can change that carrier's mass severalfold, and the other values change with the mass.", "Masses are in electron masses, at the polar phonons' energy from each band edge, and α is the Fröhlich coupling. The model leaves out short-range forces, which can trap a carrier whatever its α.", "The remaining notes are on the crystal's structure and ground state.", "The gap of a halide in r²SCAN is typically 25 to 35% too narrow, by our tests."], "caution": "Some of these results are doubtful; see the notes after them.", "structure": {"cell": {"a": 9.119}, "sites": [["Ba", "4a", 0, 0, 0], ["Sn", "4b", 0.5, 0.5, 0.5], ["F", "24e", 0.2837, 0, 0]], "relaxed_in": "r²SCAN", "starting_structure": "a calculated one from the Alexandria database"}, "values": {"electron_frohlich_coupling": 5.98, "electron_polaron_binding_meV": null, "electron_polaron_mass_m_e": null, "hole_frohlich_coupling": 26.8, "hole_polaron_binding_meV": null, "hole_polaron_mass_m_e": null, "mean_longitudinal_polar_phonon_meV": 34}, "ground_state": {"method": "r²SCAN", "program": "dft", "energy_above_hull_meV_per_atom": 60, "magnetic_order": "none"}, "notes_on_the_results": {"notes": ["ε∞ is 1.79 and ε₀ is 4.51, and 1/ε∞ − 1/ε₀, as a mean over directions, is 0.337. The longitudinal polar modes that screen most lie between 20 and 75 meV. One mean stands for them only roughly.", "Electrons, at Γ: the conductivity mass is 0.73, and α uses ⟨√m⟩² = 0.73. Summed over the polar modes, α is 5.98, and with a mean phonon of 34 meV the length √(ħ/2mω) is 12.4 Å. The polaron is bound by 228 meV, and its mass is 4.9. The polaron's binding and mass count as no value, since so strongly coupled a carrier may well trap itself and hop, which a large polaron's model doesn't describe.", "Holes, at Γ: the conductivity mass is 11, and α uses ⟨√m⟩² = 15, over 3 bands. Summed over the polar modes, α is 26.82, and with a mean phonon of 34 meV the length √(ħ/2mω) is 2.8 Å. The polaron is bound by 2700 meV, and its mass is 170000. With the band's anisotropy, the coupling is taken to add to the polaron's mass as α = 30.34 would in a round band. The bands' mixing, which is left out, would make the polaron heavier. By direction and band, the masses run from about 6.5 to 160 or more, so one mass stands for them only roughly. The polaron's binding and mass count as no value, since so strongly coupled a carrier may well trap itself and hop, which a large polaron's model doesn't describe.", "The lowest vibration at Γ, at 8i cm⁻¹, is too near zero to tell whether the crystal would distort.", "The remaining notes are on the crystal's structure and ground state.", "The crystal lies 60 meV per atom above another structure of this formula, one from the Materials Project in space group R-3."]}, "run_times": {"this_property": ["r²SCAN DFPT Γ-point phonons, permittivity and Born charges with their ground state (8 atoms, 4×4×4 k-mesh, further k-points of its own for the field's response): 58 s on 4 vCPUs (Intel Xeon).", "r²SCAN single point with band energies (8 atoms, 4×4×4 k-mesh, bands at 49 k-points): 11 s on 4 vCPUs (Intel Xeon).", "Together these used 4.6 vCPU-minutes."]}}